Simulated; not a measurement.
{"formula": "Cd4TeSe3", "space_group": "R3m", "property": "Seebeck coefficient against doping and temperature", "of": {"carriers": "holes"}, "method": {"name": "Boltzmann equation at a constant relaxation time, on HSE06's bands with spin–orbit coupling, as our own script fitted them to its levels and r²SCAN's", "program": "The DFT code and BoltzTraP2 26.3.1", "known_error": "In our tests on 16 doped crystals with gaps under 1 eV in r²SCAN, it missed 66 measured coefficients by 20 μV/K in the median, and nine in ten by under 70."}, "notes": ["BoltzTraP2 interpolated the bands from 75 k-points that symmetry leaves distinct, and misses further points near the edges by about 1 meV.", "Each mass is that of one parabolic band with as many holes and the same conductivity or Seebeck coefficient. Those are of the holes alone, and count the undoped crystal's own among them.", "While one sign of carrier conducts, the coefficient depends on how the relaxation time changes with energy, and not on its length. The second set of values has scattering in proportion to the density of states, which in doped crystals missed measurements by more, nearly always falling short, and sometimes had the wrong sign.", "The highest power factor is sought among the dopings of 10¹⁷ to 10²¹ per cm³ that give the coefficient the carriers' own sign, and leave the Fermi level within 0.5 eV of the gap.", "Doping only moves the Fermi level in the static crystal's bands, which is crude at 10²¹ per cm³. Phonon drag and polarons are left out, and whether the crystal can be so doped or so heated isn't calculated.", "The remaining notes are on the crystal's structure and ground state.", "The ground state's two gaps alone don't show whether spin–orbit coupling has inverted the bands.", "With spin–orbit coupling a gap in r²SCAN+rVV10 is usually too narrow, unless the bands are inverted, so it needn't be nearer the real one than the gap without."], "caution": "Some of these results are doubtful; see the notes after them.", "values": {"net_doping_per_cm3": [1e+18, 1e+19, 1e+20, 1e+21], "seebeck_coefficient_microvolt_per_K": {"300 K": [409, 212, 47, null], "600 K": [471, 275, 92, null], "900 K": [264, 314, 132, null]}, "seebeck_coefficient_with_scattering_by_density_of_states_microvolt_per_K": {"300 K": [390, 195, 25, null], "600 K": [427, 250, 60, null], "900 K": [-226, 257, 91, null]}, "seebeck_coefficient_by_axis_microvolt_per_K": {"a": {"300 K": [409, 212, 47, null], "600 K": [471, 275, 92, null], "900 K": [332, 315, 132, null]}, "c": {"300 K": [449, 258, 50, null], "600 K": [86, 310, 131, null], "900 K": [-552, -27, 270, null]}}, "conductivity_over_relaxation_time_1e18_per_ohm_m_s": {"300 K": [0.077, 0.75, 5.6, null], "600 K": [0.064, 0.63, 5.0, null], "900 K": [0.075, 0.53, 4.4, null]}, "conductivity_over_relaxation_time_by_axis_1e18_per_ohm_m_s": {"a": {"300 K": [0.11, 1.1, 8.3, null], "600 K": [0.096, 0.94, 7.5, null], "900 K": [0.1, 0.79, 6.6, null]}, "c": {"300 K": [0.00022, 0.0022, 0.028, null], "600 K": [0.00035, 0.0025, 0.025, null], "900 K": [0.017, 0.0046, 0.031, null]}}, "undoped_seebeck_coefficient_microvolt_per_K": {"600 K": -310, "900 K": -236}, "undoped_seebeck_coefficient_with_scattering_by_density_of_states_microvolt_per_K": {"600 K": -534, "900 K": -368}, "undoped_seebeck_coefficient_by_axis_microvolt_per_K": {"a": {"600 K": -198, "900 K": -155}, "c": {"600 K": -630, "900 K": -462}}, "undoped_conductivity_over_relaxation_time_1e18_per_ohm_m_s": {"600 K": 0.0061, "900 K": 0.077}, "undoped_conductivity_over_relaxation_time_by_axis_1e18_per_ohm_m_s": {"a": {"600 K": 0.0068, "900 K": 0.085}, "c": {"600 K": 0.0047, "900 K": 0.061}}, "undoped_carriers_of_each_sign_per_cm3": {"600 K": 2.1e+16, "900 K": 3e+17}, "fermi_level_below_the_valence_band_top_eV": {"300 K": [-0.07, 0.0, 0.13, null], "600 K": [-0.18, -0.06, 0.12, null], "900 K": [-0.31, -0.13, 0.09, null]}, "conductivity_mass_in_electron_masses": {"300 K": [0.37, 0.38, 0.51, null], "600 K": [0.44, 0.45, 0.57, null], "900 K": [0.52, 0.53, 0.64, null]}, "seebeck_mass_in_electron_masses": {"300 K": [0.52, 0.49, 0.34, null], "600 K": [0.43, 0.42, 0.35, null], "900 K": [0.4, 0.39, 0.37, null]}, "highest_power_factor_over_relaxation_time_1e10_W_per_m_K2_s": {"300 K": 3.5, "600 K": 6.0, "900 K": 8.3}, "doping_at_that_power_factor_per_cm3": {"300 K": 2e+19, "600 K": 3e+19, "900 K": 6e+19}, "seebeck_coefficient_at_that_power_factor_microvolt_per_K": {"300 K": 174, "600 K": 179, "900 K": 175}, "gap_of_these_bands_eV": 0.63}, "structure": {"cell": {"a": 4.388, "c": 42.991}, "sites": [["Cd", "3a", 0, 0, 0], ["Cd", "3a", 0, 0, 0.2419], ["Cd", "3a", 0, 0, 0.4943], ["Cd", "3a", 0, 0, 0.747], ["Te", "3a", 0, 0, 0.3074], ["Se", "3a", 0, 0, 0.0612], ["Se", "3a", 0, 0, 0.5559], ["Se", "3a", 0, 0, 0.8085]], "relaxed_in": "r²SCAN+rVV10", "starting_structure": "a calculated one from the Alexandria database"}, "ground_state": {"method": "r²SCAN+rVV10", "program": "dft", "energy_above_hull_meV_per_atom": 14, "magnetic_order": "none"}, "notes_on_the_results": {"notes": ["The bands are r²SCAN's, corrected by a fit to HSE06's own levels at 34 k-points. Near the edges the fit misses a point that is left out of it by about 1 meV, on average.", "The bands have a gap of 0.63 eV, against a gap of 0.27 eV in r²SCAN with spin–orbit coupling. HSE06 was made self-consistent on a thin k-mesh, which can widen a narrow gap by about 0.05 eV.", "Within 0.3 eV of their top, the valence bands have maxima at Γ (one valley).", "The undoped crystal's own electrons and holes change the coefficient by 10 μV/K or more up to 10¹⁸ per cm³ at 900 K, and the second set's often at heavier doping and lower temperature too. Those values hang on the gap, and on giving electrons and holes the same relaxation time.", "The undoped values hang on the gap, and the coefficient above all on the assumption that electrons and holes have the same relaxation time. At 600 K they hold only for a perfect crystal, since a real one's defects can outnumber so few carriers. At 300 K the gap is too wide for the sums to give them.", "A null Seebeck coefficient at one doping is where the Fermi level would lie over 0.5 eV beyond the gap, which wasn't calculated.", "The values without an axis are for grains of all orientations side by side. It can conduct under 5% as well along c as it does at best, so the coefficient there is of little use, and a few carriers of the other sign can set it.", "The remaining notes are on the crystal's structure and ground state.", "Another structure of this formula, one from the Materials Project in space group Pmm2, lies 6 meV per atom below the crystal.", "In r²SCAN+rVV10, a gap as narrow as this crystal's is often half the real one, or less."]}, "run_times": {"this_property": ["r²SCAN single point, 2 runs (8 atoms): 10 s (49 k-points) and 12 s (196 k-points) on 4 vCPUs (AMD EPYC).", "r²SCAN single point with band energies, 2 runs (8 atoms, 98 k-points): 12 s (bands at 3 k-points) and 22 s (bands at 59 k-points) on 4 vCPUs (AMD EPYC).", "r²SCAN+SOC single point with band energies, 5 runs (8 atoms, 100 k-points): from 15 s (bands at 4 k-points) to 21 s (bands at 36 k-points) on 16 vCPUs (AMD EPYC), summing to 89 s.", "Gaussian-process model of a hybrid's correction to the bands, 3 runs: 1 s each on 4 vCPUs (Intel Xeon), summing to 3 s.", "HSE06+SOC single point with band energies, 2 runs (8 atoms, 16 k-points, light settings): 4.0 min (bands at 12 k-points) and 5.3 min (bands at 18 k-points) on 16 vCPUs (AMD EPYC).", "BoltzTraP2, band interpolation and Boltzmann transport (8 atoms, 12 bands, 75 irreducible k-points): 6 s on 4 vCPUs (Intel Xeon).", "BoltzTraP2, band interpolation and search for valleys (8 atoms, 12 bands, 75 irreducible k-points): 6 s on 4 vCPUs (Intel Xeon).", "Together these used 2.9 vCPU-hours."]}}